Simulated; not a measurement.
{"formula": "In", "space_group": "I4/mmm", "property": "the bulk modulus, at the volume where the RPA's energy is least", "method": {"name": "the RPA on the bulk modulus, starting from the crystal as relaxed in r²SCAN", "program": "our DFT code", "by_quantity": ["bulk modulus: RPA"], "in_general": "Exact exchange plus correlation in the random-phase approximation (RPA), on r²SCAN's orbitals, at five volumes, without vibrations. The ground state's own method gives the curve's shape. Against measurements listed by Goldzak et al. (2022) and Levämäki et al. (2014), it missed on average by 2% for seven simple insulators, 4% for ten nonmagnetic transition metals and 7% for five soft metals. r²SCAN missed by 3, 8 and 6%. VASP gives the exchange and correlation energies, or our DFT code for a soft metal, and in a check the other repeats them. Our own scripts choose the cells, combine and extrapolate the runs, and fit the curve.", "caveats": ["The error is judged from the energies' scatter and their changes with the settings, and from the error of the volume, on which a modulus depends steeply. It leaves out the RPA's own error."]}, "notes": ["The error is judged from the energies' scatter and their changes with the settings, and from the error of the volume, on which a modulus depends steeply. It leaves out the RPA's own error. The calculations went as far as 512 k-points."], "values": {"bulk_modulus_by_the_RPA_in_GPa": 44}, "structure": {"cell": {"a": 3.286, "c": 4.871}, "sites": [["In", "2a", 0, 0, 0]], "relaxed_in": "r²SCAN", "starting_structure": "a measured one from the Crystallography Open Database"}, "notes_on_the_results": {"notes": ["Our DFT code calculated the energy by the RPA, with exact exchange, on r²SCAN's orbitals, at 21.53, 23.21, 25.02, 26.97 and 29.07 Å³ per atom. The cell's shape changes as it does under a slight pressure in r²SCAN.", "Bulk modulus by the RPA: 44 ± 3 GPa, at zero pressure and without vibrations. That is at 25.70 Å³ per atom, where its energy is least.", "From the same cells r²SCAN gives 42 GPa, at its own 26.30 Å³ per atom, and 47 at the RPA's volume. The two methods' own moduli differ by no more than the error, so this doesn't settle which is the larger.", "At those volumes the RPA's energy lies 131, 37, 0, 5 and 44 meV per atom above the lowest of them, and r²SCAN's figures are 166, 59, 7, 0 and 29.", "r²SCAN's curve is scaled and tilted to fit the RPA's energies, which scatter about it by 0.7 meV per atom. The symmetry is kept, so nothing here tests whether the crystal is stable."], "on_the_method": {"uncertainty_of_the_calculation": {"bulk modulus": "2.9 GPa"}}}, "run_times": {"this_calculation": ["Our DFT code, r²SCAN relaxation in a fixed cell, 10 runs (1 atom, 20×20×20 k-mesh, 1 step): 6 to 11 s each on 4 vCPUs (Intel Xeon), summing to 83 s.", "Our DFT code, RPA@r²SCAN total energy at reduced cutoffs with its ground state, 7 runs (1 atom, 200 eV response cutoff): from 7.2 min (6×6×6 k-mesh, 53 empty bands) to 35 min (8×8×8 k-mesh, 49 empty bands) on 16 vCPUs (Intel Xeon), summing to 1.9 h.", "Our DFT code, RPA@r²SCAN total energy at reduced cutoffs with its ground state, 3 runs (1 atom, 8×8×8 k-mesh, 200 eV response cutoff): from 16 min (57 empty bands) to 31 min (61 empty bands) on 32 vCPUs (Intel Xeon), summing to 73 min.", "Our DFT code, r²SCAN single point, 5 runs (1 atom, 800 eV cutoff): from 7 s (20×20×20 k-mesh) to 12 s (22×22×22 k-mesh) on 4 vCPUs (Intel Xeon), summing to 48 s.", "Our DFT code, RPA@r²SCAN total energy with its ground state, 5 runs (1 atom, 6×6×6 k-mesh, 400 eV response cutoff): from 6.6 min (138 empty bands) to 14 min (161 empty bands) on 16 vCPUs, summing to 51 min.", "Together these used 82 vCPU-hours."]}}